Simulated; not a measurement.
{"formula": "MgBeS2", "space_group": "Cm", "property": "band gap", "method": {"name": "HSE06, without phonons or spin–orbit coupling, but for the values that name the coupling", "program": "dft"}, "notes": ["HSE06's band edges were sought on its k-mesh, at points where the ground state's bands lie at or near their edges, and where its own levels pointed to a narrower gap. So a place that symmetry doesn't fix is usually taken from those bands, and is only rough.", "Coordinates of k are in the reciprocal axes of the conventional cell."], "values": {"band_gap_eV": 4.3, "gap_type": "indirect", "valence_top_at": "Γ", "conduction_bottom_at": "zone-boundary point k = (0.5, 0.5, −0.5)", "least_direct_gap_eV": 4.49, "least_direct_gap_at": "near k = (0.94, 0, −0.06)", "band_gap_with_spin_orbit_eV": 4.29}, "structure": {"cell": {"a": 12.232, "b": 3.672, "c": 6.567, "beta": 99.01}, "sites": [["Mg", "2a", 0, 0, 0], ["Mg", "2a", 0.2405, 0, 0.7218], ["Be", "2a", 0.4886, 0, 0.478], ["Be", "2a", 0.7478, 0, 0.2447], ["S", "2a", 0.2009, 0, 0.0758], ["S", "2a", 0.4408, 0, 0.772], ["S", "2a", 0.6644, 0, 0.5063], ["S", "2a", 0.9237, 0, 0.3229]], "relaxed_in": "r²SCAN", "starting_structure": "a calculated one from the Alexandria database"}, "ground_state": {"method": "r²SCAN", "program": "dft", "energy_above_hull_meV_per_atom": 82, "band_gap_eV": 3.78, "magnetic_order": "none"}, "notes_on_the_results": {"notes": ["The gap with spin–orbit coupling is HSE06's, less the 0.01 eV that the coupling takes from the gap in r²SCAN on this structure."], "on_the_method": {"known_error": "In our tests on crystals other than halides to which it gave 4 to 6 eV, HSE06 missed 14 measured band gaps by 0.4 eV on average, nearly always too narrow, and 28 edges of absorption by as much, either way."}}, "run_times": {"this_property": ["HSE06 single point with band energies (8 atoms, 36 k-points, bands at 4 k-points): 13 s on 16 vCPUs (AMD EPYC).", "r²SCAN+SOC single point with band energies (8 atoms, 72 k-points, with a search for the band edges over many further k-points): 15 s on 16 vCPUs (AMD EPYC).", "Together these used 7.5 vCPU-minutes.", "Of these, the runs added for a study of the band edges with spin–orbit coupling (methods run: r²SCAN+SOC) used 4.0 vCPU-minutes.", "A calculation may also rest on runs that weren't added for it."]}}